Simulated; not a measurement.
{"formula": "K3Ho(PO4)2", "space_group": "P2_1/m", "property": "effective masses", "method": {"name": "r²SCAN without spin–orbit coupling or phonons, as the bare bands' conductivity masses, averaged over each edge's carriers at 300 K", "program": "Our DFT code and BoltzTraP2 26.3.1"}, "notes": ["A carrier's mass is the harmonic mean over directions.", "The distance to the next band is the least at one k-point, among the states within 0.1 eV of the edge.", "Real 4f levels, which are left out, can lie within the gap, and then take the place of a band edge.", "Coordinates of k are in the reciprocal axes of the conventional cell.", "The remaining notes are on the crystal's structure and ground state.", "Ho is calculated as trivalent, with its 4f electrons held in the core, so their moment and levels are left out. Its PAW file is pslibrary's, regenerated with an added f projector that was set by agreement with VASP.", "The gap in r²SCAN is usually too narrow, but the 4f levels that are left out, above all Pr's and Tb's, can really lie inside a wide gap, and make the real one narrower still."], "caution": "Some of these results are doubtful; see the notes after them.", "values": {"electron_mass_mₑ": 0.59, "electron_masses_by_direction_mₑ": {"along b": 0.54, "at 13° from the normal to the bc plane": 0.6, "at 13° from c": 0.62}, "electron_density_of_states_mass_mₑ": 0.57, "effective_density_of_conduction_states_at_300_K_per_cm3": 1.1e+19, "conduction_bottom_at": "Γ", "distance_to_the_next_conduction_band_eV": 0.48, "hole_mass_mₑ": 9.9, "hole_masses_by_direction_mₑ": {"at 4° from a": 7.5, "along b": 9.9, "at 4° from the normal to the ab plane": 15}, "hole_density_of_states_mass_mₑ": 17, "effective_density_of_valence_states_at_300_K_per_cm3": 1.8e+21, "valence_top_at": "zone-boundary point k = (0.5, 0, 0)", "distance_to_the_next_valence_band_eV": 0.0}, "structure": {"cell": {"a": 7.363, "b": 5.608, "c": 9.327, "beta": 90.79}, "sites": [["K", "2e", 0.0041, 0.25, 0.1909], ["K", "2e", 0.2975, 0.25, 0.9192], ["K", "2e", 0.8652, 0.25, 0.5884], ["Ho", "2e", 0.5066, 0.25, 0.2888], ["P", "2e", 0.316, 0.25, 0.5729], ["P", "2e", 0.728, 0.25, 0.9096], ["O", "2e", 0.2171, 0.25, 0.4253], ["O", "2e", 0.5193, 0.25, 0.5391], ["O", "2e", 0.6697, 0.25, 0.0682], ["O", "2e", 0.9344, 0.25, 0.8971], ["O", "4f", 0.2646, 0.0257, 0.66], ["O", "4f", 0.3505, 0.5256, 0.166]], "relaxed_in": "r²SCAN", "starting_structure": "a calculated one from the Materials Project"}, "ground_state": {"method": "r²SCAN", "program": "our DFT code", "energy_above_hull_meV_per_atom": 0, "magnetic_order_without_4f_moments": "none"}, "notes_on_the_results": {"on_the_method": {"known_error": "We have no test on bands as narrow as its holes', whose masses depend strongly on the functional, and whose real carriers often hop as small polarons."}}, "run_times": {"this_property": ["Our DFT code, r²SCAN single point with band energies, 5 runs (28 atoms, 24 k-points): from 9 s (bands at 46 k-points) to 47 s (bands at 320 k-points) on 16 vCPUs (AMD EPYC), summing to 2.2 min.", "BoltzTraP2, band interpolation and Boltzmann transport (28 atoms, 7 bands, 460 irreducible k-points): 5 s on 4 vCPUs (AMD EPYC).", "Together these used 36 vCPU-minutes."]}}